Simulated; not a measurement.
{"formula": "Sr2Rh2As", "space_group": "C2/c", "property": "Bader charges", "method": {"name": "r²SCAN, with Bader's analysis of the density", "program": "our DFT code", "known_error": "In our tests on over 100 crystals, our DFT code's and VASP's mean charges of an element differed by 0.01 e in the median, and by about 0.3 e at most, in perchlorates, where our DFT code's match a calculation with all the electrons."}, "notes": ["A Bader charge is not an oxidation state: in a salt it's usually smaller, and in an alloy it also counts how the atoms share the space.", "Our own script averages the atoms' charges, and gives any maximum of the density on a bond between two like atoms of a non-metal or metalloid to those atoms.", "Electrons between the atoms, as in an electride, count as an atom's unless the density has a maximum there."], "structure": {"cell": {"a": 9.957, "b": 5.962, "c": 7.793, "beta": 101.78}, "sites": [["Sr", "8f", 0.1501, 0.1301, 0.1471], ["Rh", "8f", 0.1225, 0.368, 0.5043], ["As", "4e", 0, 0.5933, 0.25]], "relaxed_in": "r²SCAN", "starting_structure": "a calculated one from the Alexandria database"}, "values": {"mean_charges_e": {"Sr": 1.3, "Rh": -1.0, "As": -0.6}, "mean_basin_volumes_Å3": {"Sr": 19.3, "Rh": 25.2, "As": 24.3}}, "ground_state": {"method": "r²SCAN", "program": "our DFT code", "energy_above_hull_meV_per_atom": 64, "magnetic_order": "none"}, "run_times": {"this_property": ["Our DFT code, r²SCAN single point with Bader charges (10 atoms, 405 k-points): 19 s on 16 vCPUs (AMD EPYC)."]}}